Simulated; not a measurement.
{"formula": "C20H11N3", "space_group": "P-1", "property": "spin–orbit splittings at the band edges", "method": {"name": "r²SCAN with spin–orbit coupling", "program": "dft", "known_error": "In our tests on 11 semiconductors with no atom heavier than tellurium, r²SCAN's split-off energies were typically 5% under the measured ones (in Carrier and Wei, arXiv:cond-mat/0403409), while its gaps are usually too narrow, and its spin splittings have had only one test against measurement (Sakano et al., arXiv:1205.3005)."}, "notes": ["The bands, and so the gap, were made self-consistent with spin–orbit coupling, with no atom moved.", "The crystal has an inversion, which with time reversal keeps every level twofold, so no band's spins are split.", "Coordinates of k are in the reciprocal axes of the conventional cell."], "caution": "The crystal's structure or ground state is in some doubt; see the notes after the results.", "structure": {"cell": {"a": 7.316, "b": 9.207, "c": 10.521, "alpha": 75.9, "beta": 74.78, "gamma": 81.16}, "sites": [["C", "2i", 0.1066, 0.4385, 0.1857], ["C", "2i", 0.1583, 0.6225, 0.2945], ["C", "2i", 0.1693, 0.7592, 0.4591], ["C", "2i", 0.1862, 0.5728, 0.1769], ["C", "2i", 0.1905, 0.0816, 0.8369], ["C", "2i", 0.1976, 0.1673, 0.9258], ["C", "2i", 0.2087, 0.7531, 0.3217], ["C", "2i", 0.2106, 0.8847, 0.4917], ["C", "2i", 0.243, 0.0581, 0.5983], ["C", "2i", 0.2437, 0.1386, 0.6969], ["C", "2i", 0.259, 0.3122, 0.8774], ["C", "2i", 0.2868, 0.0075, 0.3904], ["C", "2i", 0.2869, 0.641, 0.0467], ["C", "2i", 0.2883, 0.8747, 0.2205], ["C", "2i", 0.3034, 0.287, 0.6471], ["C", "2i", 0.3051, 0.118, 0.4589], ["C", "2i", 0.3097, 0.3709, 0.7412], ["C", "2i", 0.3259, 1.0006, 0.2541], ["C", "2i", 0.3585, 0.347, 0.5057], ["C", "2i", 0.3638, 0.2643, 0.4128], ["H", "2i", 0.0836, 0.5472, 0.3827], ["H", "2i", 0.1074, 0.6671, 0.5364], ["H", "2i", 0.1261, 0.8502, 0.7038], ["H", "2i", 0.1472, 0.9684, 0.8747], ["H", "2i", 0.1571, 0.1236, 0.0335], ["H", "2i", 0.2663, 0.3781, 0.9478], ["H", "2i", 0.3188, 0.8688, 0.1155], ["H", "2i", 0.354, 0.484, 0.7049], ["H", "2i", 0.3863, 0.0933, 0.1766], ["H", "2i", 0.3985, 0.461, 0.473], ["H", "2i", 0.4129, 0.3086, 0.3056], ["N", "2i", 0.0383, 0.3292, 0.1969], ["N", "2i", 0.1878, 0.9177, 0.6161], ["N", "2i", 0.3705, 0.6905, 0.9386]], "relaxed_in": "r²SCAN+rVV10", "starting_structure": "a measured one from the Crystallography Open Database"}, "values": {"r²SCAN_gap_without_the_coupling_eV": 1.44, "r²SCAN_gap_with_the_coupling_eV": 1.44, "valence_top_at": "zone-boundary point k = (0, 0.5, 0)", "conduction_bottom_at": "near k = (0.47, 0.27, 0.72)", "valence_spin_splitting_meV": 0, "valence_spin_splitting_coefficient_α_eV_Å": 0, "conduction_spin_splitting_meV": 0, "conduction_spin_splitting_coefficient_α_eV_Å": 0}, "ground_state": {"method": "r²SCAN+rVV10", "program": "dft", "energy_above_hull_meV_per_atom": 233, "magnetic_order": "none"}, "notes_on_the_results": {"notes": ["Without the coupling, neither edge is a threefold level that lies clear of the other bands, so no split-off energy is given.", "The remaining notes are on the crystal's structure and ground state.", "In our tests on crystals of molecules, so narrow a gap in r²SCAN+rVV10 was typically 25 to 40% narrower than HSE06's, which may itself be too narrow."]}, "run_times": {"this_property": ["r²SCAN single point, 2 runs (68 atoms): 7 s (18 k-points) and 36 s (72 k-points) on 16 vCPUs.", "r²SCAN single point with band energies, 3 runs (68 atoms, 18 k-points): from 18 s (bands at 59 k-points) to 53 s (bands at 96 k-points) on 16 vCPUs (Intel Xeon), summing to 99 s.", "r²SCAN+SOC single point with band energies (68 atoms, 18 k-points, with a search for the band edges over many further k-points): 60 s on 16 vCPUs (Intel Xeon).", "Together these used 54 vCPU-minutes."]}}